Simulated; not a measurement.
{"formula": "Ba4AgSb3O12", "space_group": "Im-3m", "property": "effective masses", "method": {"name": "r²SCAN without spin–orbit coupling or phonons, as the bare bands' conductivity masses, averaged over each edge's carriers at 300 K", "program": "The DFT code and BoltzTraP2 26.3.1"}, "notes": ["The distance to the next band is the least at one k-point, among the states within 0.1 eV of the edge.", "Spin–orbit coupling on its heavy atoms can change the masses markedly.", "The calculated cell is nearly 4 copies of a smaller one. That folds the bands, so the next band can be the same one, brought from another wavevector.", "The remaining notes are on the crystal's structure and ground state.", "r²SCAN puts Cu's and Ag's filled d levels too high, so such a compound's gap is typically 0.8 to 1.5 eV too narrow, and can close."], "caution": "Some of these results are doubtful; see the notes after them.", "values": {"electron_mass_mₑ": 0.27, "electron_density_of_states_mass_mₑ": 0.26, "effective_density_of_conduction_states_at_300_K_per_cm3": 3.4e+18, "distance_to_the_next_conduction_band_eV": 3.73, "hole_mass_mₑ": 1.5, "hole_density_of_states_mass_mₑ": 2.3, "effective_density_of_valence_states_at_300_K_per_cm3": 8.6e+19, "distance_to_the_next_valence_band_eV": 0.0}, "structure": {"cell": {"a": 8.362}, "sites": [["Ag", "2a", 0, 0, 0], ["Ba", "8c", 0.25, 0.25, 0.25], ["Sb", "6b", 0, 0.5, 0.5], ["O", "12d", 0.25, 0, 0.5], ["O", "12e", 0.2739, 0, 0]], "relaxed_in": "r²SCAN", "starting_structure": "a calculated one from the Alexandria database"}, "ground_state": {"method": "r²SCAN", "program": "dft", "energy_above_hull_meV_per_atom": 0, "magnetic_order": "none"}, "notes_on_the_results": {"notes": ["Two bands meet at the valence top.", "The gap of these bands, 0.42 eV, is well under HSE06's with spin–orbit coupling, 1.23, so a light band's mass is probably too light."], "on_the_method": {"known_error": "These bands' gap is far from HSE06's, which our tests don't cover, and a light band's mass can then be off by a factor of two or more."}}, "run_times": {"this_property": ["r²SCAN single point with band energies, 2 runs (20 atoms, 5×5×5 k-mesh): 16 s (bands at 16 k-points) and 17 s (bands at 22 k-points) on 4 vCPUs (AMD EPYC).", "r²SCAN single point with band energies, 4 runs (20 atoms, 5×5×5 k-mesh): from 9 s (bands at 61 k-points) to 27 s (bands at 320 k-points) on 16 vCPUs (AMD EPYC), summing to 71 s.", "BoltzTraP2, band interpolation and Boltzmann transport (20 atoms, 3 bands, 209 irreducible k-points): 7 s on 4 vCPUs (AMD EPYC).", "Together these used 22 vCPU-minutes."]}}